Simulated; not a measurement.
{"material": "amorphous SiO₂/largely crystalline HfO₂ with an oxide layer of 75% Dy and 25% Zr", "family": "dipole layers between amorphous silica and largely crystalline hafnia", "design": {"dopant": "Dy", "codopant": "Zr", "share": 25}, "added_cations_1e14_per_cm2": {"Dy": 5.44, "Zr": 1.81}, "method": "Learned potentials made this structure. NEP89 quenched the two films, and PET-MAD relaxed them, and then, with every mass set to 25 u, melted the middle of the stack at 5000 K, held it at 3200 K for 4.5 ps, cooled it to 1400 K in 9 ps and then to 100 K, and relaxed it. r²SCAN in our DFT code at 500 eV (PAW, Γ point, dipole correction) then relaxed it for up to 12 steps, towards 0.12 eV/Å. Atoms tagged 0 stayed where the potentials put them, and those tagged 2 moved as one body. The undoped stacks' and crystalline oxides' values were calculated beforehand in our DFT code, with the same PAW files. A threshold shift is the vacuum step of a blank, which is the same stack with a layer of HfO₂, less this stack's. The learned potential is poor for open 4f shells, so it melted Y in place of Dy, and only the DFT relaxation tells the two apart. There Dy is trivalent, with its 4f electrons held in the core, so their levels are left out of the gap.", "check_against_measurements": "This method missed its check: for six elements, differences between mean shifts were 0.32 V off, where 0.25 was allowed and predicting no change gives 0.44. That supports a large change's direction, and not its size. The other quantities are unchecked. Measured with Dy alone, in other stacks: about −0.25 V from a 1 nm cap, of which an unknown share reached the interface (Van Elshocht et al., Journal of Vacuum Science and Technology B 27, 209, 2009). No measured shift was compared for Zr.", "limits": "There is no silicon channel, gate metal or fixed charge, and the layer was put at the interface by hand. The potentials have no explicit long-range electrostatics. PET-MAD's energies favour large dipoles more than r²SCAN's do, so it probably exaggerates differences between layers. The slab's free faces can set its gap. The melt's height is fixed by an assumed volume for each oxide, which the added thickness mostly repeats.", "note": "This is one small glass. Its step scatters from glass to glass by 0.6 to 1.2 V, depending on the layer, so only the mean of many is a prediction. A state's shares are as our DFT code divides it among the atoms, and another division would give other shares.", "caution": "Some of these results are doubtful; see the notes after them.", "zero_of_the_shifts": "The blank only adds HfO₂ to HfO₂, which should shift nothing, yet its vacuum step lies 0.26 ± 0.05 V from that of the stack with no layer, for an unknown cause. So the zero of these shifts is unsure by about that much, and those from the blank were mostly more negative than the measured ones.", "threshold_shift_of_all_cells_V": {"mean": -0.361, "standard_error": 0.074, "cells": 127, "mean_from_the_stack_with_no_layer": -0.1}, "r2SCAN": {"vacuum_step_hafnia_less_silica_eV": -0.486, "slab_gap_eV": 4.373, "highest_filled_state_shares": {"Si": 0.0, "O": 0.94, "Hf": 0.02, "Dy": 0.04, "Zr": 0.0}, "lowest_empty_state_shares": {"Si": 0.0, "O": 0.38, "Hf": 0.37, "Dy": 0.04, "Zr": 0.21}, "threshold_shift_V": -1.042, "largest_force_left_eV_per_angstrom": 0.049, "dopants": {"Dy": {"effective_coordination_number": 5.48, "oxygen_bond_angstrom": 2.281, "share_of_its_oxygens_on_Si": 0.24, "share_of_its_oxygens_on_Hf": 0.64}, "Zr": {"effective_coordination_number": 4.8, "oxygen_bond_angstrom": 2.08, "share_of_its_oxygens_on_Si": 0.2, "share_of_its_oxygens_on_Hf": 0.5}}, "Si_O_Si_bridges": 45, "oxygens_on_one_Si": 6, "O_O_bonds": 0}, "structure_from_the_learned_potentials": {"cell_angstrom": [10.5, 10.5, 29.0], "elements": "Si O O O O O O O O O Si O Si O O Si Si Si O O O O Si O O O O O Si O O Si O O O Si Si O O O O O O O O Si O Si O O Si Si Si O Si Si Si Si O O Si O O Si O O O Si O O Si O O O Hf Hf Hf O O Hf Hf O O O O Hf O O O Hf O O Hf O O O Hf O O Hf Hf Hf O Hf O O O O Hf O Hf O O O Hf Hf O O O O Hf O Hf O Hf O O O O Hf O O O O O O O Hf O O O O Hf Hf Dy O O Zr Dy O O O Dy O O Dy O O O Dy O Zr O Dy O", "tags": "101111111000101100001001001001001111110001001000101111111000110011000111211211111111222211121212121221211221222221112122212122121222112111211222111111111111111111111", "positions_angstrom": [[6.571, 3.987, 11.472], [1.604, 3.578, 8.549], [9.041, 1.627, 9.535], [0.542, 2.92, 10.813], [7.4, 5.378, 11.963], [8.155, 9.665, 9.735], [7.198, 0.216, 11.928], [5.97, 4.561, 10.048], [5.603, 9.232, 10.396], [5.848, 6.997, 8.912], [1.526, 3.075, 7.016], [8.261, 9.441, 5.284], [8.066, 1.472, 12.517], [1.726, 1.472, 6.95], [9.746, 6.847, 11.974], [0.52, 7.926, 11.889], [8.939, 3.014, 5.931], [4.393, 4.19, 6.958], [9.164, 0.213, 7.408], [5.529, 4.785, 5.899], [4.641, 1.063, 10.449], [5.599, 0.946, 6.113], [9.341, 0.075, 5.79], [0.321, 9.001, 13.103], [7.541, 5.536, 7.469], [2.897, 3.779, 6.352], [5.273, 3.15, 12.085], [0.413, 10.182, 5.528], [8.28, 0.438, 8.728], [1.972, 7.257, 12.227], [4.138, 5.215, 8.19], [7.196, 8.347, 5.917], [1.791, 5.125, 10.928], [7.461, 8.057, 11.767], [0.827, 0.473, 9.976], [10.265, 1.541, 10.573], [1.453, 9.555, 9.451], [8.218, 6.316, 15.943], [1.435, 9.415, 7.768], [3.192, 10.084, 5.88], [8.231, 4.339, 5.227], [9.695, 1.169, 12.086], [5.116, 2.912, 7.654], [6.744, 0.899, 8.443], [8.325, 6.642, 9.722], [7.1, 5.345, 5.909], [7.702, 2.66, 6.954], [7.386, 6.855, 8.413], [2.968, 9.512, 10.029], [7.171, 6.848, 5.229], [1.791, 3.71, 10.149], [4.982, 5.74, 9.471], [4.056, 2.184, 11.484], [7.725, 2.846, 11.663], [4.442, 10.134, 9.732], [8.228, 6.671, 11.355], [7.096, 9.429, 10.971], [1.708, 10.411, 6.512], [7.702, 8.119, 7.446], [9.097, 1.572, 5.139], [4.196, 5.598, 14.588], [5.754, 5.321, 15.026], [4.488, 10.1, 8.109], [6.295, 1.896, 7.251], [0.615, 8.452, 10.319], [3.05, 1.515, 12.546], [5.653, 8.899, 5.934], [4.717, 10.113, 6.5], [10.487, 3.394, 6.442], [3.246, 3.137, 10.456], [2.905, 6.039, 11.714], [4.011, 6.379, 10.578], [4.734, 5.98, 23.861], [1.26, 5.86, 20.08], [5.162, 5.994, 18.721], [6.173, 9.483, 22.334], [10.347, 2.463, 18.611], [9.155, 4.101, 18.006], [5.437, 9.438, 16.401], [7.758, 0.744, 19.711], [2.622, 7.698, 19.805], [3.931, 7.553, 18.113], [6.44, 2.617, 20.026], [6.443, 5.981, 20.265], [2.292, 5.982, 23.81], [0.923, 2.482, 22.329], [9.985, 9.482, 23.861], [5.058, 0.733, 22.043], [3.735, 5.94, 20.136], [5.434, 2.728, 18.063], [8.958, 9.567, 19.914], [10.307, 7.732, 22.046], [5.168, 9.376, 18.412], [5.059, 7.731, 22.047], [1.302, 3.977, 17.898], [10.308, 4.233, 22.045], [2.681, 1.059, 16.454], [2.292, 2.482, 23.802], [6.455, 7.63, 18.164], [8.839, 4.23, 23.438], [6.176, 2.482, 22.339], [7.859, 4.294, 19.754], [9.985, 5.981, 23.86], [7.899, 7.804, 19.694], [1.152, 9.559, 20.142], [5.058, 4.23, 22.046], [2.334, 0.729, 21.847], [3.06, 4.645, 15.255], [0.924, 5.982, 22.335], [2.293, 9.485, 23.807], [3.586, 4.229, 23.435], [7.544, 2.484, 23.817], [7.586, 4.227, 21.854], [0.385, 9.33, 16.345], [2.622, 4.151, 19.667], [10.425, 9.544, 18.344], [7.586, 0.737, 21.854], [1.193, 2.562, 20.182], [7.585, 7.731, 21.853], [4.734, 9.481, 23.858], [3.586, 0.73, 23.432], [8.968, 2.502, 20.055], [6.173, 5.98, 22.336], [3.699, 2.244, 19.434], [3.588, 7.73, 23.436], [7.543, 9.485, 23.807], [6.465, 9.433, 20.147], [2.336, 4.233, 21.848], [1.251, 0.982, 18.115], [8.838, 7.731, 23.437], [9.987, 2.48, 23.858], [10.307, 0.731, 22.043], [6.275, 0.664, 18.263], [8.925, 6.028, 19.876], [4.734, 2.479, 23.861], [3.798, 9.405, 20.096], [1.352, 7.887, 18.278], [2.609, 0.567, 19.728], [7.544, 5.983, 23.809], [6.617, 4.606, 18.1], [9.213, 7.933, 18.049], [2.336, 7.731, 21.852], [0.923, 9.482, 22.333], [8.839, 0.731, 23.437], [2.52, 8.238, 16.32], [9.744, 3.96, 15.351], [4.027, 7.148, 15.125], [1.215, 4.256, 15.813], [6.941, 0.511, 15.836], [0.835, 6.312, 16.048], [4.399, 1.936, 16.544], [1.445, 2.168, 15.274], [10.462, 6.104, 18.27], [6.989, 2.613, 16.634], [3.78, 5.521, 12.977], [1.404, 0.598, 13.557], [9.164, 0.825, 18.088], [4.084, 4.363, 18.188], [2.655, 10.171, 15.069], [9.681, 7.956, 15.213], [7.848, 1.526, 14.081], [7.995, 4.324, 16.146], [7.86, 9.051, 15.225], [6.338, 7.54, 15.733], [3.28, 10.155, 17.857]]}, "structure_after_r2SCAN": {"cell_angstrom": [10.5, 10.5, 29.0], "elements": "Si O O O O O O O O O Si O Si O O Si Si Si O O O O Si O O O O O Si O O Si O O O Si Si O O O O O O O O Si O Si O O Si Si Si O Si Si Si Si O O Si O O Si O O O Si O O Si O O O Hf Hf Hf O O Hf Hf O O O O Hf O O O Hf O O Hf O O O Hf O O Hf Hf Hf O Hf O O O O Hf O Hf O O O Hf Hf O O O O Hf O Hf O Hf O O O O Hf O O O O O O O Hf O O O O Hf Hf Dy O O Zr Dy O O O Dy O O Dy O O O Dy O Zr O Dy O", "tags": "101111111000101100001001001001001111110001001000101111111000110011000111211211111111222211121212121221211221222221112122212122121222112111211222111111111111111111111", "positions_angstrom": [[6.516, 4.032, 11.424], [1.604, 3.578, 8.549], [9.079, 1.675, 9.424], [0.621, 2.855, 10.814], [7.364, 5.393, 11.958], [8.166, 9.693, 9.763], [7.14, 0.273, 11.907], [5.847, 4.657, 10.083], [5.582, 9.267, 10.409], [5.848, 6.997, 8.912], [1.526, 3.075, 7.016], [8.261, 9.441, 5.284], [7.983, 1.614, 12.339], [1.726, 1.472, 6.95], [9.712, 6.828, 11.938], [0.47, 7.906, 11.756], [8.939, 3.014, 5.931], [4.393, 4.19, 6.958], [9.164, 0.213, 7.408], [5.529, 4.785, 5.899], [4.624, 1.132, 10.352], [5.599, 0.946, 6.113], [9.341, 0.075, 5.79], [0.196, 9.079, 12.821], [7.541, 5.536, 7.469], [2.897, 3.779, 6.352], [5.298, 3.126, 12.08], [0.413, 10.182, 5.528], [8.28, 0.438, 8.728], [1.902, 7.257, 12.202], [4.138, 5.215, 8.19], [7.196, 8.347, 5.917], [1.691, 5.178, 10.824], [7.439, 8.071, 11.746], [0.772, 0.391, 10.021], [10.25, 1.549, 10.498], [1.451, 9.52, 9.428], [8.091, 6.408, 15.414], [1.435, 9.415, 7.768], [3.192, 10.084, 5.88], [8.231, 4.339, 5.227], [9.592, 1.228, 11.975], [5.116, 2.912, 7.654], [6.744, 0.899, 8.443], [8.321, 6.641, 9.714], [7.1, 5.345, 5.909], [7.702, 2.66, 6.954], [7.386, 6.855, 8.413], [2.951, 9.548, 10.034], [7.171, 6.848, 5.229], [1.804, 3.729, 10.131], [4.904, 5.819, 9.453], [4.061, 2.236, 11.421], [7.683, 2.901, 11.355], [4.426, 10.165, 9.726], [8.193, 6.672, 11.339], [7.075, 9.463, 10.976], [1.708, 10.411, 6.512], [7.702, 8.119, 7.446], [9.097, 1.572, 5.139], [4.176, 5.499, 14.256], [5.733, 5.158, 14.631], [4.488, 10.1, 8.109], [6.295, 1.896, 7.251], [0.629, 8.328, 10.171], [3.015, 1.562, 12.407], [5.653, 8.899, 5.934], [4.717, 10.113, 6.5], [10.487, 3.394, 6.442], [3.299, 3.28, 10.438], [2.833, 6.106, 11.548], [3.83, 6.578, 10.37], [4.568, 6.097, 23.234], [1.083, 5.979, 19.438], [4.978, 6.106, 18.131], [6.007, 9.6, 21.707], [10.168, 2.581, 17.982], [9.0, 4.232, 17.411], [5.187, 9.498, 15.852], [7.619, 0.854, 19.099], [2.436, 7.81, 19.192], [3.754, 7.677, 17.557], [6.27, 2.737, 19.413], [6.28, 6.102, 19.648], [2.127, 6.099, 23.182], [0.757, 2.599, 21.702], [9.819, 9.598, 23.233], [4.892, 0.85, 21.416], [3.557, 6.046, 19.54], [5.286, 2.864, 17.513], [8.802, 9.673, 19.311], [10.141, 7.849, 21.419], [4.987, 9.47, 17.866], [4.894, 7.848, 21.42], [1.124, 4.116, 17.285], [10.143, 4.35, 21.418], [2.633, 1.182, 15.929], [2.127, 2.599, 23.175], [6.291, 7.738, 17.567], [8.673, 4.347, 22.81], [6.01, 2.598, 21.712], [7.705, 4.425, 19.12], [9.819, 6.098, 23.233], [7.744, 7.925, 19.075], [0.988, 9.665, 19.523], [4.893, 4.347, 21.419], [2.168, 0.846, 21.22], [2.976, 4.566, 14.804], [0.758, 6.099, 21.707], [2.127, 9.602, 23.18], [3.42, 4.346, 22.808], [7.378, 2.601, 23.189], [7.421, 4.344, 21.226], [0.266, 9.494, 15.763], [2.428, 4.281, 19.043], [10.279, 9.68, 17.734], [7.42, 0.854, 21.226], [1.02, 2.69, 19.558], [7.42, 7.848, 21.226], [4.568, 9.598, 23.231], [3.421, 0.847, 22.805], [8.799, 2.615, 19.432], [6.007, 6.097, 21.709], [3.522, 2.34, 18.771], [3.422, 7.847, 22.809], [7.377, 9.602, 23.18], [6.311, 9.527, 19.548], [2.17, 4.35, 21.221], [1.104, 1.106, 17.518], [8.672, 7.848, 22.809], [9.821, 2.597, 23.23], [10.141, 0.848, 21.415], [6.103, 0.734, 17.697], [8.763, 6.162, 19.245], [4.568, 2.596, 23.234], [3.63, 9.52, 19.527], [1.182, 7.995, 17.655], [2.434, 0.682, 19.131], [7.378, 6.1, 23.182], [6.438, 4.752, 17.502], [9.054, 8.078, 17.39], [2.17, 7.848, 21.225], [0.758, 9.599, 21.706], [8.673, 0.848, 22.81], [2.398, 8.308, 15.753], [9.587, 4.107, 14.746], [4.017, 7.044, 14.781], [1.028, 4.374, 15.216], [6.607, 0.683, 15.377], [0.735, 6.43, 15.442], [4.43, 1.934, 15.91], [1.274, 2.231, 14.818], [10.274, 6.215, 17.626], [6.932, 2.7, 16.277], [3.85, 5.499, 12.629], [1.231, 0.678, 13.215], [9.018, 0.925, 17.497], [3.909, 4.473, 17.589], [2.561, 10.252, 14.602], [9.486, 8.111, 14.759], [7.697, 1.915, 13.851], [7.771, 4.4, 15.498], [7.665, 9.24, 14.763], [6.232, 7.667, 15.246], [3.111, 10.261, 17.304]]}, "notes_on_the_results": {"known_limit": "Where our DFT code holds a lanthanide's 4f shell in the core, it uses pslibrary's PAW files with an added f projector. That projector was set by agreement with VASP, so a repeat in VASP isn't wholly independent. "}, "run_times": ["melt and quench of 2 cells with the learned potential PET-MAD, 64 runs (165 atoms): 3,005 to 5,240 s each on 4 vCPUs (AMD EPYC).", "r²SCAN relaxation in our DFT code, 128 runs (165 atoms): 149 to 958 s each on 16 vCPUs (AMD EPYC, Intel Xeon).", "HSE06 single point in our DFT code, 4 runs (165 atoms): 611 to 1,019 s each on 16 vCPUs (AMD EPYC, Intel Xeon)."]}